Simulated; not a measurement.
{"formula": "HfNbSn", "space_group": "I4/mmm", "property": "electric field gradients and quadrupole couplings", "method": {"name": "r²SCAN", "program": "dft", "known_error": "In our tests on 74 crystals, 83 quadrupole couplings of various elements lay typically 10% from the measured ones, and within 25% four times in five, though small ones can be far off."}, "notes": ["The gradients are for atoms at rest. Vzz is the tensor's principal value of largest size. A coupling is the size of eQVzz/h, for the isotope's tabulated quadrupole moment Q (Stone, IAEA, INDC(NDS)-0833, 2021).", "Spin–orbit coupling is left out, which can move the gradients at and beside Hf and Sn. In our tests it moved some heavy elements' by next to nothing, and Bi's in Bi₂Se₃ by over half."], "caution": "Some of these results are doubtful; see the notes after them.", "values": {"sites": {"Hf": {"Vzz_1e21_V_per_m2": -16.8, "asymmetry": 0.0, "isotope": "177Hf", "quadrupole_coupling_size_MHz": 1369, "highest_NQR_line_MHz": 293}, "Nb": {"Vzz_1e21_V_per_m2": -5.08, "asymmetry": 0.41, "Vzz_axis": "at right angles to c", "isotope": "93Nb", "quadrupole_coupling_size_MHz": 39.3, "highest_NQR_line_MHz": 6.45}, "Sn": {"Vzz_1e21_V_per_m2": -3.13, "asymmetry": 0.0}}}, "structure": {"cell": {"a": 4.05, "c": 15.275}, "sites": [["Hf", "4e", 0, 0, 0.1697], ["Nb", "4c", 0, 0.5, 0], ["Sn", "4e", 0, 0, 0.3609]], "relaxed_in": "r²SCAN", "starting_structure": "a calculated one from the Alexandria database"}, "ground_state": {"method": "r²SCAN", "program": "dft", "energy_above_hull_meV_per_atom": 0, "magnetic_order": "none"}, "notes_on_the_results": {"notes": ["By Löwdin's projections, Nb's d orbitals hold 4.37 electrons, and dxy + dx²−y² − (dxz + dyz)/2 − dz² is −0.12, with z along the axis of Vzz. These counts move charge from anions to cations, so they compare only between sites with like neighbours, and to about 0.03 electron. A positive imbalance makes Vzz more positive, but uneven p orbitals, which aren't counted, often outweigh it.", "At Hf and Sn, a coarser mesh of k-points may change the gradient by up to a quarter, or by 0.04 × 10²¹ V/m² where it is small."]}, "run_times": {"this_property": ["r²SCAN single point with electric field gradients (6 atoms, 3,087 k-points): 13 s on 16 vCPUs (AMD EPYC).", "r²SCAN single point with electric field gradients (6 atoms, 1,728 k-points): 31 s on 4 vCPUs (AMD EPYC).", "r²SCAN single point (6 atoms, 800 k-points): 24 s on 4 vCPUs (AMD EPYC).", "Together these used 7.1 vCPU-minutes."]}}